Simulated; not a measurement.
{"formula": "C24H24CuN6O14S2", "space_group": "P-1", "property": "refractive index and optical absorption", "method": {"name": "r²SCAN+rVV10 by independent particles, moved to HSE06's gap, without excitons, local fields, phonons or spin–orbit coupling", "program": "dft", "known_error": "We have no test on magnets, and in our tests on 54 other crystals with direct gaps over 1.2 eV, it missed the refractive index measured below the gap by 3% on average."}, "notes": ["In a magnet one shift for all transitions is crude, and those within an ion's own shell, which colour many such crystals, are missing. Local fields, which are strong in a molecule or a molecular ion, would lower the index most along its bonds, and can halve the birefringence, though they hardly changed a carbonate's.", "The onsets share the error of HSE06's gap. In our tests on nine magnetic oxides of copper, HSE06's gap was always wider than the measured one, by 1.4 eV on average.", "Coordinates of k are in the reciprocal axes of the conventional cell.", "The remaining notes are on the crystal's structure and ground state.", "r²SCAN binds monovalent Cu in oxides too weakly against divalent Cu and the metal, by about 0.1 eV for each Cu atom in our test against measurement. So it makes Cu₂O unstable against CuO and Cu, though the real one is stable.", "Without a U, the gap in r²SCAN+rVV10 of a compound with moments on an open d shell can be several times too narrow.", "r²SCAN+rVV10 can choose the wrong magnetic order, or give one to a crystal that really has none."], "caution": "The crystal's structure or ground state is in some doubt; see the notes after the results.", "structure": {"cell": {"a": 8.225, "b": 8.733, "c": 11.489, "alpha": 112.67, "beta": 89.15, "gamma": 110.64}, "sites": [["N", "2i", 0.1951, 0.7782, 0.9102], ["N", "2i", 0.1964, 0.9429, 0.9312], ["N", "2i", 0.3579, 0.2072, 0.9053], ["H", "2i", 0.0091, 0.8014, 0.2963], ["H", "2i", 0.0352, 0.3624, 0.0437], ["H", "2i", 0.0759, 0.6018, 0.5985], ["H", "2i", 0.2187, 0.4916, 0.1203], ["H", "2i", 0.268, 0.4991, 0.8649], ["H", "2i", 0.2718, 0.2673, 0.9466], ["H", "2i", 0.2855, 0.4247, 0.3273], ["H", "2i", 0.3191, 0.5013, 0.7142], ["H", "2i", 0.3552, 0.011, 0.6434], ["H", "2i", 0.41, 0.327, 0.4285], ["H", "2i", 0.4487, 0.2629, 0.8577], ["H", "2i", 0.4896, 0.6023, 0.8444], ["Cu", "1a", 0, 0, 0], ["C", "2i", 0.0839, 0.7203, 0.4869], ["C", "2i", 0.1154, 0.9105, 0.3673], ["C", "2i", 0.1438, 0.0898, 0.2368], ["C", "2i", 0.1705, 0.8913, 0.4734], ["C", "2i", 0.1985, 0.0696, 0.3524], ["C", "2i", 0.3109, 0.0285, 0.563], ["C", "2i", 0.3255, 0.7475, 0.8556], ["C", "2i", 0.3298, 0.0419, 0.8928], ["C", "2i", 0.3408, 0.2052, 0.4411], ["C", "2i", 0.3531, 0.5772, 0.8174], ["C", "2i", 0.3985, 0.1848, 0.5456], ["C", "2i", 0.4476, 0.6706, 0.3614], ["O", "2i", 0.0156, 0.4149, 0.6019], ["O", "2i", 0.0419, 0.948, 0.1479], ["O", "2i", 0.1246, 0.7265, 0.5988], ["O", "2i", 0.1585, 0.4121, 0.0346], ["O", "2i", 0.2021, 0.2388, 0.2287], ["O", "2i", 0.3623, 0.5448, 0.4], ["O", "2i", 0.4066, 0.6698, 0.2587], ["S", "2i", 0.4682, 0.9294, 0.8279]], "relaxed_in": "r²SCAN+rVV10", "starting_structure": "a measured one from the Crystallography Open Database"}, "values": {"refractive_index_at_long_wavelengths": 1.74, "electronic_permittivity": 3.03, "refractive_index_at_589_nm": 1.78, "refractive_index_at_589_nm_by_polarisation": {"at 31° from a": 1.66, "at 35° from c": 1.78, "at 29° from b": 1.89}, "birefringence_at_long_wavelengths": 0.208, "birefringence_at_589_nm": 0.227, "abbe_number": 27, "onset_of_direct_absorption_at_1_per_μm_eV": 3.58, "onset_above_band_gap_eV": 0.16, "onset_of_direct_absorption_at_10_per_μm_eV": 5.22, "direct_absorption_at_589_nm_per_μm": 0, "efficiency_of_an_ideal_solar_cell_0.5_μm_thick_by_direct_absorption_percent": 0.4}, "ground_state": {"method": "r²SCAN+rVV10", "program": "dft", "energy_above_hull_meV_per_atom": 199, "magnetic_order": "ferromagnetic", "kind_of_order_is_decided_in_this_method": false}, "notes_on_the_results": {"notes": ["Every transition is moved up by 1.32 eV, which makes the least direct gap 3.44 eV, as in HSE06. The band gap in HSE06 is 3.42 eV, and without phonons nothing is absorbed between the two.", "The transition across r²SCAN+rVV10's least direct gap, at the zone-boundary point k = (0, 0.5, −0.5), is forbidden or nearly so: its Kane energy 2|p|²/m is under 0.01 eV. The first transition at that point whose mean Kane energy is 1 eV or more lies 1.99 eV higher.", "Some polarisation reaches 1 per μm at 3.56 eV, and each has done so by 4.81 eV. But they don't all reach it at once until 5.03 eV.", "Up to 10 eV, the mean ε₂, smoothed by 0.1 eV, has peaks of 5.0 at 5.7 eV and 1.5 at 7.9 eV.", "The remaining notes are on the crystal's structure and ground state.", "Its volume ends 5% smaller than in the measured structure from which it began. The calculation leaves out thermal and zero-point expansion.", "The magnetic order is undecided, since the lowest states are too close to rank with confidence. The spins lie 8.2 Å or more apart and hardly couple, so they would be paramagnetic at all but the lowest temperatures."]}, "run_times": {"this_property": ["HSE06 single point with band energies (71 atoms, 12 k-points, bands at 6 k-points, spin-polarised): 2.7 min on 32 vCPUs (Intel Xeon).", "r²SCAN+rVV10 single point with independent-particle optics (71 atoms, 72 k-points, 304 bands, k·p interpolation between the k-points, spin-polarised): 6.7 min on 16 vCPUs (Intel Xeon).", "r²SCAN+rVV10 single point with independent-particle optics (71 atoms, 72 k-points, 1 k-point for the optics, 92 empty bands, spin-polarised): 5.2 min on 16 vCPUs (Intel Xeon).", "Together these used 4.6 vCPU-hours."]}}